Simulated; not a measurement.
{"formula": "SbSe2", "space_group": "C2/m", "property": "spin–orbit splittings at the band edges", "method": {"name": "r²SCAN with spin–orbit coupling", "program": "dft", "known_error": "In our tests on 11 semiconductors with no atom heavier than tellurium, r²SCAN's split-off energies were typically 5% under the measured ones (in Carrier and Wei, arXiv:cond-mat/0403409), while its gaps are usually too narrow, and its spin splittings have had only one test against measurement (Sakano et al., arXiv:1205.3005)."}, "notes": ["The bands, and so the gap, were made self-consistent with spin–orbit coupling, with no atom moved.", "The crystal has an inversion, which with time reversal keeps every level twofold, so no band's spins are split.", "Coordinates of k are in the reciprocal axes of the conventional cell.", "The remaining notes are on the crystal's structure and ground state.", "Without spin–orbit coupling, a narrow gap in r²SCAN+rVV10 of a compound of Sb, Te, Hg or Tl can be too wide as well as too narrow."], "caution": "The crystal's structure or ground state is in some doubt; see the notes after the results.", "values": {"r²SCAN_gap_without_the_coupling_eV": 0.92, "r²SCAN_gap_with_the_coupling_eV": 0.85, "valence_top_at": "near k = (1, 0.25, −0.5)", "conduction_bottom_at": "near k = (0.6, 0, −0.63)", "valence_spin_splitting_meV": 0, "valence_spin_splitting_coefficient_α_eV_Å": 0, "conduction_spin_splitting_meV": 0, "conduction_spin_splitting_coefficient_α_eV_Å": 0}, "structure": {"cell": {"a": 16.319, "b": 4.06, "c": 12.188, "beta": 125.35}, "sites": [["Sb", "4i", 0.1191, 0, 0.4163], ["Sb", "4i", 0.1879, 0, 0.076], ["Se", "4i", 0.1635, 0, 0.8455], ["Se", "4i", 0.2913, 0, 0.6509], ["Se", "4i", 0.4119, 0, 0.4441], ["Se", "4i", 0.4672, 0, 0.0652]], "relaxed_in": "r²SCAN+rVV10", "starting_structure": "a calculated one from the Alexandria database"}, "ground_state": {"method": "r²SCAN+rVV10", "program": "dft", "energy_above_hull_meV_per_atom": 0, "magnetic_order": "none"}, "notes_on_the_results": {"notes": ["Without the coupling, neither edge is a threefold level that lies clear of the other bands, so no split-off energy is given.", "The remaining notes are on the crystal's structure and ground state.", "Learned potentials relaxed some other structures of this formula and put them higher, and DFT didn't calculate them, so one may still be lower."]}, "run_times": {"this_property": ["r²SCAN single point, 2 runs (12 atoms): 10 s (36 k-points) and 20 s (120 k-points) on 4 vCPUs (AMD EPYC).", "r²SCAN single point with band energies, 2 runs (12 atoms, 36 k-points): 7 s (bands at 50 k-points) and 14 s (bands at 52 k-points) on 16 vCPUs (AMD EPYC).", "r²SCAN single point with band energies, 3 runs (12 atoms, 36 k-points): from 14 s to 25 s (both of those: bands at 15 k-points) on 4 vCPUs, summing to 60 s.", "r²SCAN+SOC single point with band energies (12 atoms, 36 k-points, with a search for the band edges over many further k-points): 17 s on 16 vCPUs (AMD EPYC).", "Together these used 16 vCPU-minutes."]}}